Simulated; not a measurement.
{"material": "amorphous B₆₂Ge₂₀Ti₁₈ oxide", "family": "silicate glasses and oxynitrides", "design": {"base": "B", "second": "Ge", "second_percent": 20, "third": "Ti", "third_percent": 18, "fourth": null, "fourth_percent": 0, "nitrogen": 0}, "nominal_atomic_percent": {"B": 23.05, "Ge": 7.43, "O": 62.83, "Ti": 6.69}, "method": "One cell of this glass, which learned potentials quenched from the melt and DFT then relaxed. One cell's values scatter about the glass's. Springs kept the hot anions from pairing. So fast a quench leaves more disorder than a real glass has, and the composition may really crystallise or unmix. VASP then calculated the cells in r²SCAN+rVV10 at one k-point, without spin. A cell counts as relaxed if no force is over 0.15 eV/Å. A learned potential proposes how the ions follow a strain or a field, and directions in which it slides are pinned. That can leave one cell's modulus a fifth too high. The moduli are Voigt's averages, an upper bound. Neighbours are counted within 1.32 times the cation's usual distance to its three nearest anions, and their means are over the cations. The mean bond length averages each kind of bond's median. The formation energy is from the elements' crystals and molecules, whose runs had their own cutoff and k-meshes, with no correction. The electrons' responses are plain r²SCAN's. The spectrum is of independent electrons on a finer mesh, with the empty bands raised by HSE06's shift. Tauc's line is fitted where α is 30,000 to 200,000 per cm, and no gap is given where it ends well below the cells' lowest transitions. The index is at 633 nm, from ε∞ in a finite field, with that spectrum's dispersion.", "check_against_measurements": {"summary": "Against measurements on dense films and bulk glasses of oxides and oxynitrides, this method's mean error, and its root-mean-square error in a change, were: density 1% low and 5% (45 cases); Young's modulus 18% low and 21% (29 cases); index 1% high and 3% (34 cases); dielectric constant κ 3% low and 37% (76 cases); Tauc gap 13% low and 23% (31 cases, and 1 with no value). Over amorphous materials of all sorts, they were 1% high and 2% for 50 bond lengths, and 1% high and 13% for 53 coordination numbers. No formation energy or thermal conductivity was compared.", "properties": {"density": {"bar": "met", "least_change_taken_as_resolved": "12%"}, "Young's modulus": {"bar": "missed, with an error in a change of 21% (23% among films), against a bar of 11% and 64% for predicting no change", "least_change_taken_as_resolved": "26%"}, "refractive index": {"bar": "missed, with an error in a change of 4.1% among films, against a bar of 3.5% and 19% for predicting no change", "least_change_taken_as_resolved": "7%"}, "dielectric constant κ": {"bar": "missed, with an error in a change of 37% (45% among films), against a bar of 15% and 90% for predicting no change", "least_change_taken_as_resolved": "57%"}, "Tauc gap": {"bar": "missed, with an error in a change of 23%, against a bar of 9% and 39% for predicting no change", "least_change_taken_as_resolved": "26%"}, "mean bond length": {"bar": "missed, with an error in a change of 2.7% among films, against a bar of 2% and 22% for predicting no change", "least_change_taken_as_resolved": "4%"}, "mean coordination number": {"bar": "missed, with an error in a change of 13% (15% among films), against a bar of 10% and 69% for predicting no change", "least_change_taken_as_resolved": "17%"}}}, "atoms_in_the_cell": {"B": 24, "Ge": 7, "O": 64, "Ti": 7}, "density_g_per_cm3": 2.606, "youngs_modulus_gpa": 39.322, "mean_coordination": 3.526, "mean_bond_length_angstrom": 1.564, "formation_energy_ev_per_atom": -2.484, "static_dielectric_constant": 5.497, "refractive_index": 1.657, "tauc_gap_ev": 4.875, "bulk_modulus_gpa": 29.982, "shear_modulus_gpa": 15.343, "electronic_dielectric_constant": 2.677, "hse06_gap_between_levels_at_gamma_ev": 4.892, "failures": [], "structure_from_the_learned_potential": {"cubic_cell_side_angstrom": 11.043, "positions_angstrom": {"B": [[5.337, 9.857, 9.36], [4.634, 9.08, 3.804], [6.794, 7.848, 8.941], [3.706, 2.814, 10.358], [8.199, 5.365, 2.17], [4.098, 7.625, 1.988], [10.609, 9.409, 7.869], [9.585, 6.078, 4.086], [8.122, 1.051, 8.696], [5.125, 6.77, 3.967], [2.851, 7.714, 7.786], [0.87, 10.042, 4.614], [5.767, 0.142, 3.633], [10.005, 3.981, 2.136], [0.932, 3.941, 3.418], [9.373, 7.692, 9.356], [2.583, 0.733, 4.425], [10.557, 4.288, 5.456], [6.546, 0.753, 1.383], [5.701, 5.685, 8.474], [1.349, 10.272, 0.477], [10.18, 5.546, 10.113], [7.902, 10.631, 10.649], [10.919, 8.093, 3.7]], "Ge": [[1.064, 3.569, 10.404], [4.698, 1.247, 8.085], [3.13, 8.462, 10.514], [2.338, 10.346, 7.103], [6.189, 4.383, 3.521], [0.587, 2.873, 7.492], [3.436, 3.279, 4.198]], "O": [[2.126, 3.385, 3.003], [6.338, 8.949, 9.598], [4.037, 8.869, 2.574], [0.894, 9.852, 7.903], [9.131, 4.738, 1.384], [5.581, 1.942, 6.765], [6.516, 4.949, 9.274], [5.85, 7.038, 8.35], [2.092, 10.653, 5.245], [3.196, 1.759, 5.067], [8.925, 1.611, 5.065], [1.577, 8.991, 0.059], [8.563, 9.642, 0.295], [6.814, 0.23, 0.144], [3.416, 4.691, 5.168], [0.157, 10.655, 1.002], [7.667, 3.686, 6.956], [2.445, 6.699, 6.966], [3.743, 2.381, 0.625], [9.818, 6.843, 10.335], [2.833, 7.452, 9.123], [3.822, 7.41, 0.679], [6.634, 0.906, 4.317], [2.152, 3.585, 7.338], [8.395, 10.969, 9.412], [8.287, 1.046, 7.313], [2.285, 0.674, 3.136], [4.827, 3.328, 3.187], [10.576, 6.97, 4.387], [7.317, 3.333, 4.318], [1.001, 8.775, 4.197], [4.115, 9.796, 9.959], [7.103, 1.935, 1.774], [0.26, 2.617, 9.171], [0.289, 1.32, 6.773], [0.153, 4.574, 2.505], [4.688, 5.069, 7.796], [0.635, 3.86, 4.751], [3.292, 8.901, 7.211], [10.813, 10.767, 4.64], [0.93, 2.538, 0.762], [7.786, 2.218, 9.316], [10.479, 3.987, 6.769], [10.235, 8.501, 2.629], [0.368, 5.147, 10.588], [5.837, 5.774, 4.549], [10.327, 8.509, 8.838], [4.878, 10.332, 4.289], [2.766, 3.758, 10.007], [8.827, 0.086, 2.683], [4.516, 6.553, 2.743], [9.416, 4.719, 9.35], [6.887, 5.024, 2.048], [5.068, 8.008, 4.546], [2.341, 0.157, 0.408], [4.587, 2.323, 9.442], [9.543, 4.957, 4.86], [9.742, 9.846, 6.941], [9.677, 2.774, 2.622], [8.111, 7.573, 8.845], [5.737, 0.054, 2.25], [3.039, 0.745, 7.705], [8.617, 6.256, 3.14], [5.633, 10.87, 8.496]], "Ti": [[9.688, 9.946, 1.678], [9.873, 0.466, 6.12], [2.327, 1.626, 1.45], [8.25, 1.746, 3.197], [7.903, 3.935, 8.729], [3.144, 5.024, 6.922], [7.242, 2.214, 5.98]]}}, "structure_relaxed_by_dft": {"cubic_cell_side_angstrom": 11.066, "positions_angstrom": {"B": [[5.313, 9.929, 9.387], [4.622, 9.105, 3.811], [6.782, 7.911, 9.005], [3.724, 2.841, 10.372], [8.238, 5.313, 2.137], [4.109, 7.672, 1.961], [10.675, 9.408, 7.879], [9.609, 6.043, 4.104], [8.128, 1.026, 8.7], [5.155, 6.79, 3.93], [2.865, 7.755, 7.78], [0.863, 10.092, 4.637], [5.765, 0.144, 3.65], [10.035, 3.936, 2.122], [0.934, 3.9, 3.442], [9.387, 7.72, 9.383], [2.624, 0.726, 4.437], [10.585, 4.243, 5.488], [6.539, 0.757, 1.393], [5.711, 5.722, 8.492], [1.293, 10.327, 0.46], [10.194, 5.555, 10.142], [7.887, 10.625, 10.662], [10.917, 8.106, 3.742]], "Ge": [[1.083, 3.585, 10.452], [4.706, 1.288, 8.082], [3.101, 8.538, 10.516], [2.355, 10.38, 7.118], [6.204, 4.37, 3.498], [0.632, 2.849, 7.531], [3.454, 3.277, 4.226]], "O": [[2.143, 3.369, 3.026], [6.302, 9.014, 9.654], [4.012, 8.903, 2.586], [0.94, 9.85, 7.948], [9.176, 4.692, 1.342], [5.604, 1.986, 6.767], [6.529, 4.962, 9.277], [5.848, 7.082, 8.42], [2.1, 10.681, 5.258], [3.222, 1.755, 5.096], [8.946, 1.648, 5.082], [1.537, 9.045, 0.042], [8.556, 9.635, 0.289], [6.828, 0.225, 0.159], [3.432, 4.716, 5.163], [0.085, 10.686, 0.983], [7.728, 3.691, 7.0], [2.461, 6.718, 6.976], [3.759, 2.388, 0.614], [9.815, 6.85, 10.358], [2.833, 7.522, 9.123], [3.82, 7.487, 0.647], [6.658, 0.891, 4.328], [2.189, 3.586, 7.353], [8.375, 10.956, 9.418], [8.3, 1.03, 7.315], [2.355, 0.662, 3.14], [4.838, 3.307, 3.191], [10.574, 6.971, 4.41], [7.329, 3.337, 4.334], [0.954, 8.807, 4.262], [4.078, 9.889, 9.965], [7.099, 1.939, 1.794], [0.316, 2.596, 9.218], [0.295, 1.286, 6.829], [0.144, 4.529, 2.534], [4.714, 5.121, 7.775], [0.635, 3.795, 4.775], [3.32, 8.937, 7.184], [10.856, 10.863, 4.631], [0.964, 2.572, 0.805], [7.809, 2.198, 9.326], [10.523, 3.946, 6.81], [10.252, 8.524, 2.653], [0.364, 5.157, 10.623], [5.859, 5.778, 4.507], [10.364, 8.493, 8.829], [4.868, 10.361, 4.311], [2.78, 3.79, 10.03], [8.801, 0.047, 2.706], [4.574, 6.593, 2.685], [9.443, 4.717, 9.368], [6.923, 4.966, 2.015], [5.087, 8.024, 4.528], [2.281, 0.197, 0.395], [4.606, 2.36, 9.445], [9.588, 4.935, 4.897], [9.832, 9.868, 6.929], [9.674, 2.741, 2.62], [8.104, 7.671, 8.926], [5.722, 0.061, 2.263], [3.041, 0.777, 7.713], [8.661, 6.177, 3.13], [5.634, 10.933, 8.511]], "Ti": [[9.669, 9.945, 1.687], [9.902, 0.473, 6.126], [2.365, 1.638, 1.473], [8.251, 1.719, 3.212], [7.921, 3.929, 8.776], [3.158, 5.05, 6.92], [7.281, 2.245, 5.999]]}}, "run_times": ["melt and quench on the learned potential PET-MAD-S 1.6 (with VASP's single points, to correct its pressure), 6 runs (97 to 102 atoms): 6,825 to 7,503 s each on 4 vCPUs (AMD EPYC).", "r²SCAN+rVV10 relaxation in VASP, 6 runs (97 to 102 atoms): 687 to 2,793 s each on 16 vCPUs (AMD EPYC, Intel Xeon).", "r²SCAN response to a field in VASP, 4 runs (97 to 102 atoms): 1,069 to 2,284 s each on 16 vCPUs (AMD EPYC, Intel Xeon).", "r²SCAN response to a field in VASP (again, by damped steps, as the Born charges had missed their sum rule), 2 runs (97 to 102 atoms): 1,536 to 2,725 s each on 16 vCPUs (AMD EPYC, Intel Xeon).", "r²SCAN+rVV10 force constants in VASP, 4 runs (97 to 102 atoms): 619 to 2,112 s each on 16 vCPUs (AMD EPYC).", "r²SCAN+rVV10 elastic constants in VASP, 6 runs (97 to 102 atoms): 1,884 to 2,644 s each on 16 vCPUs (AMD EPYC, Intel Xeon).", "HSE06 levels in VASP, 4 runs (97 to 102 atoms): 136 to 232 s each on 16 vCPUs (AMD EPYC).", "r²SCAN optical spectrum in VASP, 4 runs (97 to 102 atoms): 328 to 817 s each on 16 vCPUs (AMD EPYC)."]}